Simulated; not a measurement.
{"formula": "TlRhUSe3", "space_group": "Cmcm", "property": "magnetic ground state among collinear orders", "method": {"name": "r²SCAN+rVV10", "program": "dft", "known_error": "On compounds of Ce, Yb and the actinides in our tests, it told rightly whether a magnet has a net moment or is an antiferromagnet in 29 of 41, and gave moments to 30 of 43 that have no magnetic order. Its competing phases and elements may have used any of our builds. Put on one zero, their energies agreed within 0.13 meV per atom in nine of ten, but about one magnetic run in fifty ended in another state."}, "notes": ["The moments are spins alone, and a site's is that within a sphere whose radius is about 0.4 of its atom's shortest bond.", "A label such as Se1 counts that element's sites, in the structure's order.", "The values with spin–orbit coupling rest on a further run, with no atom moved and the spins started along c. All the others leave it out. A small change in an actinide's spin doesn't show that the coupling matters little.", "A partly filled 5f shell has several states in r²SCAN, and a calculation can end in one that is up to 0.1 eV per atom above the lowest, with another gap and another ranking of the magnetic orders.", "The moments on uranium are the spins alone, without the orbital moment, which opposes the spin and is usually as large or larger. The real moments on uranium, and their order, may be quite different, or they may vanish.", "r²SCAN puts the filled 5f levels of uranium too high and the empty ones too low, which can close a gap.", "r²SCAN+rVV10 can give a metal moments that are too large, or that the real one lacks, and can choose the wrong order."], "caution": "Some of these results are doubtful; see the notes after them.", "values": {"magnetic_order": "antiferromagnetic", "kind_of_order_is_decided_in_this_method": false, "net_moment_μB_per_formula_unit": 0.0, "site_moments_μB": {"Rh": [0.31, -0.31], "U": [1.62, -1.62], "Se1": [0.06, -0.06], "Se2": [0.09, -0.09]}, "with_spin_orbit": {"sizes_of_spin_moments_μB": {"Rh": 0.2, "U": 1.42}}, "without_it_on_the_same_k_points": {"sizes_of_spin_moments_μB": {"Rh": 0.26, "U": 1.63}}, "list_of_orders": [{"order": "the ground state's order (spins opposed in none of the U–U pairs at 3.76 Å, none at 5.21 Å and all at 7.75 Å)", "energy_meV_per_magnetic_atom": -2.1}, {"order": "parallel spins on U with Rh opposed", "energy_meV_per_magnetic_atom": 0}, {"order": "spins opposed in none of the U–U pairs at 3.76 Å, half at 5.21 Å and none at 7.75 Å", "energy_meV_per_magnetic_atom": 6.8}, {"order": "spins opposed in none of the U–U pairs at 3.76 Å, half at 5.21 Å and all at 7.75 Å", "energy_meV_per_magnetic_atom": 6.8}, {"order": "spins opposed in all of the U–U pairs at 3.76 Å, all at 5.21 Å and half at 7.75 Å", "energy_meV_per_magnetic_atom": 43}]}, "structure": {"cell": {"a": 3.766, "b": 15.028, "c": 10.416}, "sites": [["Tl", "4c", 0, 0.2432, 0.25], ["Rh", "4c", 0, 0.5335, 0.25], ["U", "4a", 0, 0, 0], ["Se", "4c", 0, 0.93, 0.25], ["Se", "8f", 0, 0.3651, 0.5542]], "relaxed_in": "r²SCAN+rVV10", "starting_structure": "a calculated one from the Open Quantum Materials Database"}, "ground_state": {"method": "r²SCAN+rVV10", "program": "dft", "energy_above_hull_meV_per_atom": 51}, "notes_on_the_results": {"notes": ["By their coarse meshes of k-points, the list's energies can be several meV off.", "The magnetic order is undecided, since the lowest states are too close to rank with confidence. One of them has a net moment of 1.2 μB per formula unit, and the values are for another. Spins are parallel out to 7.53 Å, and opposed in all of the U–U pairs at 7.75 Å and in none at 9.16 Å. The spins form alternating (010) layers, 7.5 Å apart.", "This is the lowest state found from 12 collinear starts. The list's distances and energies, per U, are from rougher runs with fewer k-points, on the structure relaxed from parallel spins. With the two compared states relaxed and with the full k-points, this state lies 1.2 meV per U below the state whose large U spins are parallel. The list leaves out further states, from +8.8 up."]}}